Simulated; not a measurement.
{"series": "CH3C(N)NH2*, on the clean faces of conductors", "what_changes": "the face", "about": "These values are gathered from the members' own records, and the series may have further members that aren't given here. A pair of members is compared in the methods that have both. The methods disagree on it if two put it in opposite orders, each by more than any stated margin, and it's otherwise too close to tell if one is within that margin. Signs are counted likewise. A percentage is null where the mean size is within the margin. Agreement between methods doesn't show that they're right.", "quantities": [{"quantity": "the energy of 2 CH4(g) + 2 NH3(g) → CH3C(N)NH2* + 4.5 H2(g), in eV", "methods_and_checks": ["Plane-wave PAW DFT. rev-vdW-DF2 made the structures and vibrations, from starts that learned potentials proposed, and r²SCAN+rVV10, optB88-vdW and RPBE are single points on those structures. optB88-vdW is close kin to rev-vdW-DF2, so their agreement shows little, and RPBE has no dispersion, so it binds large fragments too weakly. A star marks what is adsorbed. Each fragment is alone in its cell on a clean face, where a film that grows is crowded and rough. Energies are electronic, with no zero-point energy unless they say so. Against 9 binding energies of H, O and small molecules on Ru, Rh and Ir, derived from measurements, the mean absolute error was 0.33 eV (29% of the mean size) in rev-vdW-DF2, 0.49 (43%) in r²SCAN+rVV10, 0.33 (29%) in optB88-vdW and 0.29 (25%) in RPBE. In rev-vdW-DF2, all of them were too strong. RPBE's error is mostly that of NH₃ and two alkanes, which it binds too weakly or not at all. In rev-vdW-DF2, 7 differences between them of over 0.2 eV (0.61 on average) were 25% off, and 100% had the right sign. So rev-vdW-DF2 missed our pass mark (0.2 eV and 25%, with differences under 50% off and 85% right in sign). Trends between faces are barely tested. No measured case had a halogen, a precursor or a large ligand, or was on Mo or a compound."], "members": [{"member": "Co(0001)", "rev-vdW-DF2": 1.25, "r²SCAN+rVV10": 1.49, "optB88-vdW": 1.2, "RPBE": 2.63}, {"member": "CoAl(110)", "rev-vdW-DF2": 0.88, "r²SCAN+rVV10": 1.07, "optB88-vdW": 0.84, "RPBE": 2.44}], "agreement": {"margin": 0.05, "all methods but RPBE": {"on_each_member's_sign": {"agree": 2, "disagree": 0}, "on_each_pair's_order": {"agree": 1, "disagree": 0}}, "all methods": {"on_each_member's_sign": {"agree": 2, "disagree": 0}, "on_each_pair's_order": {"agree": 1, "disagree": 0}}, "r²SCAN+rVV10 against rev-vdW-DF2": {"on_each_member's_sign": {"agree": 2, "disagree": 0}, "on_each_pair's_order": {"agree": 1, "disagree": 0}, "mean_difference": 0.215, "mean_absolute_difference_as_percent_of_the_mean_size": 20.2, "mean_absolute_difference_in_changes_between_members_as_percent_of_their_mean_size": 13.5}, "optB88-vdW against rev-vdW-DF2": {"on_each_member's_sign": {"agree": 2, "disagree": 0}, "on_each_pair's_order": {"agree": 1, "disagree": 0}, "mean_difference": -0.045, "mean_absolute_difference_as_percent_of_the_mean_size": 4.2, "mean_absolute_difference_in_changes_between_members_as_percent_of_their_mean_size": 2.7}, "RPBE against rev-vdW-DF2": {"on_each_member's_sign": {"agree": 2, "disagree": 0}, "on_each_pair's_order": {"agree": 1, "disagree": 0}, "mean_difference": 1.47, "mean_absolute_difference_as_percent_of_the_mean_size": 138.0, "mean_absolute_difference_in_changes_between_members_as_percent_of_their_mean_size": 48.6}}}]}